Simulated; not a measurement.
{"reaction": "[Ce(H₂O)₈]³⁺ + C₂O₄²⁻ ⇌ [Ce(C₂O₄)(H₂O)₇]⁺ + H₂O", "what": "Binding of C₂O₄²⁻, to give Ce(III) with 1 × oxalate, at a net charge of +1", "ligand": {"name": "oxalate", "as_a_neutral_molecule": "C₂H₂O₄", "SMILES_without_its_movable_protons,_and_with_its_donors_numbered": "[O-:1]C(=[O:2])C([O-:3])=[O:4]"}, "about": "An equilibrium in water at 25 °C and infinite dilution, of the sort that decides what wet etches, cleans and polishes dissolve and keep in solution. A complex here has one central atom, and is given in its lowest form found, with whatever number of bound waters that has. Ions and ligands are crossed to fill series, so many of these species would really precipitate, polymerise or react further, or form too slowly to be seen, and none of that is considered.", "series": ["Binding of C₂O₄²⁻, to give M(III) with 1 × oxalate, at a net charge of +1", "Binding of L, with a charge of −2, to give Ce(III) with 1 × L, at a net charge of +1", "Binding of C₂O₄²⁻, to give Ce(III) with n × oxalate, at a net charge of +3 − 2n"], "method": {"solvent": "There are two models of the water, both inside a continuum. The fuller one gives each solute 12 explicit outer waters, beyond any that are bound to its centre. The other has no outer waters. The continuum has no hydrogen bonds, and hydrates small or highly charged ions too weakly, so without outer waters a reaction that neutralises charge is often too favourable by many powers of ten.", "structures": "The learned potential OrbMol-v2, with a cheap continuum and corrections from DFT, searched the number of bound waters, the donors, the protons' places, the shape and the conformation. The lowest forms were then relaxed in B3LYP-D4 by PySCF, in C-PCM water with SMD's radii, with def2-SVP on H to F, def2-TZVP on heavier atoms (less the main groups' f functions), and diffuse functions on N, chalcogens and halogens. They were ranked by their free energy in ωB97M-V, the main method, less 8 kJ/mol for each bound water, which is our estimate of its gain from outer waters. The lowest was given outer waters, as were any close second and any likely form with one or two more bound waters, which may last only among outer ones. The lowest of those was then taken, by that method and the potential's vibrations, or by DFT's own where those were in doubt. It's used in every method. The model with no outer waters uses the form from which that cluster was begun, which needn't be its own lowest. Except under its clusters, a species is described below as it is with no outer waters.", "outer_waters": "The learned potential searched about 250 arrangements of the outer waters on that form, and B3LYP-D4 relaxed the whole of the likeliest cluster in which the solute keeps its protons and ligands. Its vibrations are from one-sided differences of DFT's forces, less the potential's estimate of their anharmonic error. A solute X has the chemical potential of X(H₂O)₁₂, less that of (H₂O)₁₂ at a twelfth of the liquid's concentration. One minimum so stands for the liquid's many arrangements. Bound waters may come off as it relaxes, which leaves more than 12 outer ones, and those further ones are subtracted at water's own chemical potential. The solute's conformation isn't searched again among the waters, so it may keep an inner hydrogen bond that they would really open. A free ligand, or an ion with only water's ligands, usually has the mean of two or three independent searches. Any CCSD(T) value with outer waters is ωB97M-V's, plus what CCSD(T) changes in the reaction without them, in which each proton is for this counted as H₃O⁺ less H₂O. There is none if a species has another form among the waters.", "free_energies": "All methods share the terms for nuclear motion: a rigid rotor with B3LYP-D4's unscaled harmonic vibrations, from differences of its forces, with Grimme's free-rotor entropy for modes under about 100 cm⁻¹. Small imaginary wavenumbers, which waters' nearly free turns often give, count as real. The terms include the spin's multiplicity and the symmetry number, which for a complex and its clusters is that of its donors on the nearest ideal polyhedron, halved if it's chiral and its ligand isn't. A linear complex has the whole molecule's, if that is larger. Other forms, conformers and orbital degeneracy aren't counted. Solutes are at 1 mol/L, and water is the pure liquid.", "stand_ins": "So it searched again, with a closed-shell element standing in for the centre, for the forms and outer waters of [Ce(H₂O)₈]³⁺, and for the forms and outer waters of [Ce(C₂O₄)(H₂O)₇]⁺. DFT relaxed both results with the real element, and the second was taken if it was clearly lower or a new form.", "energies": "Final energies are single points by PySCF, in the def2-TZVPD basis with density fitting, in SMD's continuum of water at 25 °C, with SMD18's radii for Br and I and at least 2 Å for each metal. Elements past Kr have def2's scalar-relativistic core potentials, and there is no other relativity, no spin–orbit coupling and no counterpoise correction. The second continuum is C-PCM, with 1.2 times the van der Waals radii (1.32 Å for H, and at least 2.4 Å for metals) and no surface tensions. The values in a vacuum are on the same structures. There most ions with two or more negative charges don't bind their last electrons, which only the basis holds in. Ce has def2-TZVP, with no diffuse functions. Open shells are unrestricted. Several fillings of the centre's open shell were tried where its levels lie close. ", "water": "With outer waters, a water molecule's chemical potential is the step from (H₂O)₁₂ to (H₂O)₁₃, by the means of about 16 searches of each. Without them, it's that of one molecule in the continuum, at 55.34 mol/L.", "properties": "Charges, spins and Wiberg's bond orders are of ωB97M-V's orbitals in SMD, in intrinsic atomic orbitals that are built on the free atoms' Hartree–Fock orbitals. The frontier levels are that calculation's too, where the lowest empty one is often a diffuse state, and the dipole is about the centre of mass.", "tests": "Of 464 species that were searched again with twice the starts, 13 came out over 14 kJ/mol lower with outer waters, which is 2.5 powers of ten in a constant, and 13 as much higher. The largest fall was 25 kJ/mol. Of 925 searches of outer waters on ions that had several, 1 ended over 25 kJ/mol above their middle one, or the lower of two. Such a stray is left out, but wouldn't be noticed in a complex with a ligand, which nearly always has only one. In 189 reactions with no outer waters, ωB97M-V/def2-QZVPPD was 2.9 kJ/mol from the main method on average (4.2% of their free energies' mean size). In 189 reactions with no outer waters, ωB97M-V by Psi4 was 0.9 kJ/mol from the main method on average (1.3% of their free energies' mean size).", "runs": "The runs below include those on rival forms, whose warnings needn't apply to the forms that are used."}, "results": [{"model": "with 12 outer waters", "equation": "[Ce(H₂O)₈]³⁺ + C₂O₄²⁻ ⇌ [Ce(C₂O₄)(H₂O)₇]⁺ + H₂O", "known_error": "Against 553 binding constants that were measured, or follow from measured constants, ωB97M-V's values with 12 outer waters were 2.5 powers of ten off on average (50% of their mean size), with a mean error of +1.8. The other methods' average misses were: PBE0-D3(BJ) 3.3, r²SCAN-D4 2.9, CCSD(T) 2.5 (on 131). Between like-charged cases that differ only in the ion or the ligand, the 2741 changes were off by 67% of their measured mean size, and 92% of the 1754 of a power of ten or more had the right sign. Within one oxidation state, the 2708 changes were off by 67% of their measured mean size, and 92% of the 1736 of a power of ten or more had the right sign. The check of ωB97M-V, whose marks were 2 powers of ten, 50% and 85%, was missed. For the 172 with a ligand that we class, like this one, as binding by two donors, the mean error was +2.3, with a standard deviation of 1.8. For the 22 with this case's charges, the mean error was +1.6, with a standard deviation of 1.7. For the 12 with this ion, the mean error was +1.8, with a standard deviation of 2.0. For the 9 with this ligand, the mean error was +1.9, with a standard deviation of 1.5.", "scatter": "Independent searches of one solute's outer waters scatter by about 6 kJ/mol, which here is a standard deviation of about 1.4 in the value.", "log₁₀ K of binding": {"ωB97M-V": 7.9, "PBE0-D3(BJ)": 6.9, "r²SCAN-D4": 8.3}, "agreement": "The 3 methods agree in sign, and span 1.4, or 18% of ωB97M-V's value. They share the structures and the model of the water, whose errors aren't in that spread."}, {"model": "with no outer waters", "equation": "[Ce(H₂O)₈]³⁺ + C₂O₄²⁻ ⇌ [Ce(C₂O₄)(H₂O)₇]⁺ + H₂O", "known_error": "Against 553 binding constants that were measured, or follow from measured constants, ωB97M-V's values with no outer waters were 9.3 powers of ten off on average (185% of their mean size), with a mean error of +9.3. The other methods' average misses were: PBE0-D3(BJ) 10.0, r²SCAN-D4 10.1, LC-ωPBE-D3(BJ) 10.4, CCSD(T) 9.1 (on 188). Between like-charged cases that differ only in the ion or the ligand, the 2741 changes were off by 121% of their measured mean size, and 93% of the 1754 of a power of ten or more had the right sign. Within one oxidation state, the 2708 changes were off by 120% of their measured mean size, and 93% of the 1736 of a power of ten or more had the right sign. The check of ωB97M-V, whose marks were 2 powers of ten, 50% and 85%, was missed. For the 172 with a ligand that we class, like this one, as binding by two donors, the mean error was +9.8, with a standard deviation of 4.6. For the 22 with this case's charges, the mean error was +14.4, with a standard deviation of 6.3. For the 12 with this ion, the mean error was +8.8, with a standard deviation of 4.4. For the 9 with this ligand, the mean error was +8.8, with a standard deviation of 1.9.", "log₁₀ K of binding": {"ωB97M-V": 14.2, "PBE0-D3(BJ)": 13.0, "r²SCAN-D4": 15.1, "LC-ωPBE-D3(BJ)": 13.0}, "agreement": "The 4 methods agree in sign, and span 2.1, or 15% of ωB97M-V's value. They share the structures and the model of the water, whose errors aren't in that spread.", "in_another_continuum": {"ωB97M-V in C-PCM": 26.7}}], "free_energy's_parts_kJ_per_mol": {"ωB97M-V energy in a vacuum": -2269.6, "ωB97M-V SMD solvation": 2162.6, "B3LYP-D4 nuclear motion, with spin and symmetry": 25.9, "total with no outer waters": -81.1, "ωB97M-V change to the model with outer waters": 35.9, "total with 12 outer waters": -45.2}, "species": [{"species": "[Ce(H₂O)₈]³⁺", "spin": "doublet", "spins_tried": ["doublet"], "ωB97M-V_⟨S²⟩": 0.75, "coordination_number": 8, "shape": "square antiprismatic", "bonds_to_the_centre": [{"donor": "H₂O", "B3LYP-D4_lengths_Å": [2.553, 2.557, 2.558, 2.562, 2.57, 2.571, 2.587, 2.587], "ωB97M-V_bond_orders": [0.32, 0.32, 0.32, 0.32, 0.31, 0.31, 0.3, 0.3]}], "ωB97M-V_charges_e": {"Ce": 1.59, "H₂O, on average": 0.18}, "ωB97M-V_spin_on_the_centre": 1.0, "most_positive_proton": {"on": "O", "ωB97M-V_charge_e": 0.432, "B3LYP-D4_bond_length_Å": 0.971}, "ωB97M-V_levels_eV": {"highest filled": -9.406, "lowest empty": 0.148}, "ωB97M-V_dipole_D": 0.64, "ωB97M-V_SMD_solvation_energy_kJ_per_mol": -1853.2, "B3LYP-D4_zero_point_energy_kJ_per_mol": 493.0, "symmetry_number": 8, "searched": {"relaxations by the learned potential": 528, "constitutions ranked by DFT": 22, "forms that DFT began to relax": 13}, "other_forms": [{"form": "[Ce(H₂O)₉]³⁺", "spin": "doublet", "shape": "tricapped trigonal prismatic", "donors": {"H₂O": 9}, "free_energy_above_it_with_no_outer_waters_kJ_per_mol": {"ωB97M-V": -2.5, "PBE0-D3(BJ)": 3.0, "r²SCAN-D4": -5.6, "LC-ωPBE-D3(BJ)": 4.5}}, {"form": "[Ce(H₂O)₇]³⁺", "spin": "doublet", "shape": "capped octahedral", "donors": {"H₂O": 7}, "free_energy_above_it_with_no_outer_waters_kJ_per_mol": {"ωB97M-V": 10.2, "PBE0-D3(BJ)": 6.1, "r²SCAN-D4": 14.4, "LC-ωPBE-D3(BJ)": 4.2}}], "forms_compared_with_outer_waters": {"about": "Each is from its own search, and as DFT left it. ", "forms": [{"form": "[Ce(H₂O)₈]³⁺", "spin": "doublet", "shape": "square antiprismatic", "donors": {"H₂O": 8}}, {"form": "[Ce(H₂O)₉]³⁺", "spin": "doublet", "shape": "capped square antiprismatic", "donors": {"H₂O": 9}}]}, "its_clusters_with_outer_waters": [{"hydrogen_bonds_given_to_the_outer_waters": 15, "hydrogen_bonds_taken_from_them": 6, "ωB97M-V_charge_on_them_e": 0.63, "B3LYP-D4_bonds_to_the_centre_Å": {"H₂O": [2.527, 2.54, 2.597, 2.598, 2.6, 2.601, 2.615, 2.618]}, "ωB97M-V_chemical_potential_less_that_with_no_outer_waters_kJ_per_mol": -4.1}, {"hydrogen_bonds_given_to_the_outer_waters": 15, "hydrogen_bonds_taken_from_them": 2, "ωB97M-V_charge_on_them_e": 0.85, "B3LYP-D4_bonds_to_the_centre_Å": {"H₂O": [2.527, 2.531, 2.538, 2.554, 2.568, 2.568, 2.625, 2.665]}, "ωB97M-V_chemical_potential_less_that_with_no_outer_waters_kJ_per_mol": -20.2}]}, {"species": "C₂O₄²⁻", "spin": "singlet", "ωB97M-V_most_negative_donor's_charge_e": -0.78, "ωB97M-V_levels_eV": {"highest filled": -8.676, "lowest empty": 1.176}, "ωB97M-V_dipole_D": 0.0, "ωB97M-V_SMD_solvation_energy_kJ_per_mol": -932.7, "B3LYP-D4_zero_point_energy_kJ_per_mol": 61.3, "symmetry_number": 4, "searched": {"relaxations by the learned potential": 176, "constitutions ranked by DFT": 1, "forms that DFT began to relax": 2}, "its_clusters_with_outer_waters": [{"hydrogen_bonds_given_to_the_outer_waters": 0, "hydrogen_bonds_taken_from_them": 8, "ωB97M-V_charge_on_them_e": -0.58, "ωB97M-V_chemical_potential_less_that_with_no_outer_waters_kJ_per_mol": -24.8}, {"hydrogen_bonds_given_to_the_outer_waters": 0, "hydrogen_bonds_taken_from_them": 8, "ωB97M-V_charge_on_them_e": -0.53, "ωB97M-V_chemical_potential_less_that_with_no_outer_waters_kJ_per_mol": -19.6}, {"hydrogen_bonds_given_to_the_outer_waters": 0, "hydrogen_bonds_taken_from_them": 8, "ωB97M-V_charge_on_them_e": -0.59, "ωB97M-V_chemical_potential_less_that_with_no_outer_waters_kJ_per_mol": -25.5}]}, {"species": "[Ce(C₂O₄)(H₂O)₇]⁺", "spin": "doublet", "spins_tried": ["doublet"], "ωB97M-V_⟨S²⟩": 0.75, "coordination_number": 9, "shape": "capped square antiprismatic", "bonds_to_the_centre": [{"donor": "carboxyl O of C₂O₄", "B3LYP-D4_lengths_Å": [2.449, 2.495], "ωB97M-V_bond_orders": [0.42, 0.39]}, {"donor": "H₂O", "B3LYP-D4_lengths_Å": [2.617, 2.619, 2.63, 2.632, 2.634, 2.636, 2.641], "ωB97M-V_bond_orders": [0.28, 0.28, 0.27, 0.27, 0.27, 0.27, 0.27]}], "ωB97M-V_charges_e": {"Ce": 1.43, "C₂O₄": -1.49, "H₂O, on average": 0.15}, "ωB97M-V_spin_on_the_centre": 1.01, "most_positive_proton": {"on": "O", "ωB97M-V_charge_e": 0.426, "B3LYP-D4_bond_length_Å": 0.971}, "ωB97M-V_levels_eV": {"highest filled": -8.804, "lowest empty": 0.323}, "ωB97M-V_dipole_D": 29.36, "ωB97M-V_SMD_solvation_energy_kJ_per_mol": -592.4, "B3LYP-D4_zero_point_energy_kJ_per_mol": 500.9, "symmetry_number": 1, "searched": {"relaxations by the learned potential": 1317, "constitutions ranked by DFT": 162, "forms that DFT began to relax": 37}, "other_forms": [{"form": "[Ce(C₂O₄)(H₂O)₆]⁺", "spin": "doublet", "shape": "dodecahedral", "donors": {"carboxyl O of C₂O₄": 2, "H₂O": 6}, "free_energy_above_it_with_no_outer_waters_kJ_per_mol": {"ωB97M-V": -0.6, "PBE0-D3(BJ)": -6.7, "r²SCAN-D4": 3.6, "LC-ωPBE-D3(BJ)": -8.1}}, {"form": "[Ce(C₂O₄)(H₂O)₅]⁺", "spin": "doublet", "shape": "capped trigonal prismatic", "donors": {"carboxyl O of C₂O₄": 2, "H₂O": 5}, "free_energy_above_it_with_no_outer_waters_kJ_per_mol": {"ωB97M-V": 4.1, "PBE0-D3(BJ)": -6.9, "r²SCAN-D4": 8.9, "LC-ωPBE-D3(BJ)": -8.8}}], "B3LYP-D4_harmonic_wavenumbers_cm⁻¹": "60i 30 40 41 51 62 67 70 82 88 93 98 100 110 115 118 126 129 132 146 152 166 176 182 188 195 202 204 220 227 230 243 281 298 305 311 319 329 336 345 387 389 391 394 413 420 427 477 500 574 769 864 895 1329 1442 1560 1562 1563 1568 1570 1570 1572 1644 1648 3750 3755 3756 3758 3759 3760 3762 3832 3835 3835 3838 3838 3839 3842", "B3LYP-D4_atoms_Å": "Ce 0.000 0.000 0.000; O 0.415 1.303 -2.032; C 1.275 2.242 -2.101; O 1.532 2.919 -3.106; C 2.052 2.531 -0.764; O 2.902 3.435 -0.746; O 1.731 1.784 0.215; O 2.405 -1.006 -0.362; O -0.081 -1.712 -1.978; O -2.022 -0.640 1.562; O -1.121 2.232 0.822; O 0.890 0.252 2.450; O 0.196 -2.429 1.018; O -2.326 0.343 -1.192; H 3.048 -0.286 -0.462; H 2.482 -1.533 -1.173; H -0.744 -2.415 -1.882; H -0.271 -1.300 -2.835; H -2.720 0.034 1.570; H -1.766 -0.746 2.491; H -1.958 2.411 0.363; H -0.558 2.999 0.633; H 1.240 -0.566 2.838; H 1.644 0.864 2.416; H -0.585 -2.996 0.921; H 0.937 -2.955 0.677; H -2.820 -0.477 -1.349; H -2.198 0.731 -2.072", "forms_compared_with_outer_waters": {"about": "Each is from its own search, and as DFT left it. Their free energies are by ωB97M-V and B3LYP-D4's vibrations, since the learned potential's were in doubt here.", "forms": [{"form": "[Ce(C₂O₄)(H₂O)₇]⁺", "spin": "doublet", "shape": "capped square antiprismatic", "donors": {"carboxyl O of C₂O₄": 2, "H₂O": 7}, "free_energy_kJ_per_mol": 0}, {"form": "[Ce(C₂O₄)(H₂O)₆]⁺", "spin": "doublet", "shape": "square antiprismatic", "donors": {"carboxyl O of C₂O₄": 2, "H₂O": 6}, "free_energy_kJ_per_mol": 9}]}, "its_clusters_with_outer_waters": [{"hydrogen_bonds_given_to_the_outer_waters": 14, "hydrogen_bonds_taken_from_them": 10, "ωB97M-V_charge_on_them_e": 0.25, "B3LYP-D4_bonds_to_the_centre_Å": {"carboxyl O of C₂O₄": [2.503, 2.534], "H₂O": [2.563, 2.633, 2.667, 2.669, 2.677, 2.678, 2.679]}, "ωB97M-V_chemical_potential_less_that_with_no_outer_waters_kJ_per_mol": -8.6}], "the_first_cluster's_B3LYP-D4_atoms_Å": "Ce 0.000 0.000 0.000; O 0.373 1.352 -2.073; C 1.138 2.367 -2.103; O 1.193 3.209 -3.016; C 2.050 2.527 -0.852; O 3.100 3.188 -0.937; O 1.638 1.924 0.188; O 2.523 -0.717 -0.534; O -0.002 -1.697 -2.058; O -2.040 -0.752 1.565; O -1.273 2.189 0.722; O 0.789 0.250 2.426; O 0.298 -2.486 0.926; O -2.345 0.137 -1.287; H 3.235 -0.067 -0.335; H 2.662 -1.012 -1.467; H -0.474 -2.523 -1.795; H -0.510 -1.307 -2.798; H -2.602 -0.004 1.887; H -1.691 -1.196 2.370; H -1.680 2.645 -0.057; H -0.679 2.833 1.174; H 0.418 -0.450 2.998; H 1.775 0.162 2.510; H -0.171 -3.125 0.344; H 1.238 -2.769 0.989; H -2.886 -0.648 -1.057; H -2.155 0.061 -2.249; O -1.300 -3.786 -0.895; H -2.180 -3.388 -0.677; H -1.458 -4.703 -1.161; O -1.440 3.609 -3.807; H -1.533 4.549 -4.022; H -0.478 3.482 -3.630; O -0.521 -2.024 3.461; H -0.656 -2.706 4.135; H -0.192 -2.476 2.648; O 2.522 -1.671 -3.084; H 2.938 -2.542 -3.172; H 1.584 -1.852 -2.833; O -2.730 2.946 -1.433; H -2.271 3.194 -2.271; H -2.831 1.974 -1.480; O -3.347 1.506 2.335; H -2.654 1.915 1.758; H -4.187 1.670 1.880; O 4.533 1.060 0.300; H 5.452 0.955 0.011; H 4.240 1.933 -0.039; O 3.019 -2.650 1.258; H 2.975 -2.015 0.497; H 3.640 -3.345 0.994; O -1.233 0.088 -3.788; H -0.604 0.743 -3.397; H -1.493 0.417 -4.660; O -3.405 -2.223 -0.216; H -4.313 -2.463 0.024; H -3.008 -1.784 0.580; O 3.484 -0.154 2.617; H 3.471 -1.084 2.313; H 3.901 0.333 1.873; O 0.656 3.688 2.036; H 0.700 3.389 2.957; H 1.235 3.069 1.539"}], "run_times": ["a search by a learned potential (OrbMol-v2, with a cheap continuum), with single points by B3LYP-D4 in C-PCM water in PySCF, 3 runs (3 to 31 atoms): 18 to 640 s each on 8 vCPUs (AMD EPYC).", "relaxation of the likeliest forms by B3LYP-D4 in C-PCM water, in PySCF, 9 runs (25 to 31 atoms): 551 to 3,879 s each on 16 vCPUs (AMD EPYC, Intel Xeon).", "a search by a learned potential (OrbMol-v2, with a cheap continuum), with single points and forces by B3LYP-D4 in C-PCM water in PySCF (31 atoms): 680 s on 8 vCPUs (AMD EPYC).", "a search by a learned potential (OrbMol-v2, with a cheap continuum and a closed-shell stand-in for the centre), with single points by B3LYP-D4 in C-PCM water in PySCF (28 atoms): 506 s on 8 vCPUs (AMD EPYC).", "a search by a learned potential (OrbMol-v2, with a cheap continuum and a closed-shell stand-in for the centre), with single points and forces by B3LYP-D4 in C-PCM water in PySCF (28 atoms): 740 s on 8 vCPUs (AMD EPYC).", "relaxation of the likeliest forms by B3LYP-D4 in C-PCM water, in PySCF (19 atoms): 372 s on 8 vCPUs (AMD EPYC).", "relaxation of the likeliest forms by B3LYP-D4 in C-PCM water, in PySCF, 2 runs (3 to 6 atoms): 17 to 27 s each on 4 vCPUs (AMD EPYC).", "vibrations by B3LYP-D4 in C-PCM water, in PySCF, 2 runs (3 to 6 atoms): 5 to 36 s each on 4 vCPUs (AMD EPYC).", "def2-TZVPD single points in PySCF, in four functionals in SMD water, and in ωB97M-V also in C-PCM and a vacuum, 10 runs (3 to 25 atoms): 11 to 1,448 s each on 4 vCPUs (AMD EPYC, Intel Xeon).", "def2-TZVPD single points in PySCF, in four functionals in SMD water, and in ωB97M-V also in C-PCM and a vacuum, 12 runs (22 to 31 atoms): 748 to 2,511 s each on 8 vCPUs (AMD EPYC, Intel Xeon).", "vibrations by B3LYP-D4 in C-PCM water, in PySCF, 4 runs (25 to 28 atoms): 967 to 1,617 s each on 32 vCPUs (AMD EPYC, Intel Xeon).", "vibrations by B3LYP-D4 in C-PCM water, in PySCF, 3 runs (22 to 25 atoms): 736 to 1,243 s each on 16 vCPUs (AMD EPYC).", "a search of outer waters by a learned potential (OrbMol-v2, with a cheap continuum), 9 runs (42 to 64 atoms): 415 to 2,074 s each on 32 vCPUs (AMD EPYC, Intel Xeon).", "relaxation with outer waters by B3LYP-D4 in C-PCM water, in PySCF, 12 runs (61 to 64 atoms): 1,302 to 6,135 s each on 32 vCPUs (AMD EPYC, Intel Xeon).", "a search of outer waters by a learned potential (OrbMol-v2, with a cheap continuum), with a closed-shell stand-in for the centre, 6 runs (61 to 64 atoms): 1,698 to 2,567 s each on 32 vCPUs (AMD EPYC).", "def2-TZVPD single points in PySCF, in three functionals in SMD water, 6 runs (61 to 64 atoms): 1,321 to 1,954 s each on 32 vCPUs (AMD EPYC, Intel Xeon).", "vibrations with outer waters by B3LYP-D4 in C-PCM water, in PySCF, 26 runs (42 to 64 atoms): 1,340 to 5,045 s each on 32 vCPUs (AMD EPYC, Intel Xeon).", "relaxation with outer waters by B3LYP-D4 in C-PCM water, in PySCF, 3 runs (42 atoms): 591 to 2,362 s each on 16 vCPUs (AMD EPYC, Intel Xeon).", "def2-TZVPD single points in PySCF, in three functionals in SMD water, 3 runs (42 atoms): 539 to 714 s each on 16 vCPUs (AMD EPYC).", "a search by a learned potential (OrbMol-v2, with a cheap continuum), with single points by B3LYP-D4 in C-PCM water in PySCF (25 atoms): 991 s on 16 vCPUs (Intel Xeon).", "a search by a learned potential (OrbMol-v2, with a cheap continuum), with single points and forces by B3LYP-D4 in C-PCM water in PySCF, 2 runs (28 to 31 atoms): 1,522 to 3,487 s each on 16 vCPUs (AMD EPYC, Intel Xeon).", "a search by a learned potential (OrbMol-v2, with a cheap continuum and a closed-shell stand-in for the centre), with single points by B3LYP-D4 in C-PCM water in PySCF (31 atoms): 1,025 s on 32 vCPUs (AMD EPYC).", "a search by a learned potential (OrbMol-v2, with a cheap continuum and a closed-shell stand-in for the centre), with single points and forces by B3LYP-D4 in C-PCM water in PySCF, 2 runs (31 atoms): 2,865 to 3,677 s each on 16 vCPUs (AMD EPYC)."]}